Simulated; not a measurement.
{"material": "amorphous SiO₂/largely crystalline HfO₂ with an oxide layer of 50% Hg and 50% La", "family": "dipole layers between amorphous silica and largely crystalline hafnia", "design": {"dopant": "La", "codopant": "Hg", "share": 50}, "added_cations_1e14_per_cm2": {"Hg": 3.63, "La": 3.63}, "method": "Learned potentials made this structure. NEP89 quenched the two films, and PET-MAD relaxed them, and then, with every mass set to 25 u, melted the middle of the stack at 5000 K, held it at 3200 K for 4.5 ps, cooled it to 1400 K in 9 ps and then to 100 K, and relaxed it. r²SCAN at 500 eV (PAW, Γ point, dipole correction) then relaxed it for up to 12 steps, towards 0.12 eV/Å. Atoms tagged 0 stayed where the potentials put them, and those tagged 2 moved as one body. The undoped stacks' and crystalline oxides' values were calculated beforehand in the DFT code, with the same PAW files. A threshold shift is the vacuum step of a blank, which is the same stack with a layer of HfO₂, less this stack's.", "check_against_measurements": "This method missed its check: for six elements, differences between mean shifts were 0.32 V off, where 0.25 was allowed and predicting no change gives 0.44. That supports a large change's direction, and not its size. The other quantities are unchecked. No measured shift was compared for Hg.", "limits": "There is no silicon channel, gate metal or fixed charge, and the layer was put at the interface by hand. The potentials have no explicit long-range electrostatics. PET-MAD's energies favour large dipoles more than r²SCAN's do, so it probably exaggerates differences between layers. The slab's free faces can set its gap. The melt's height is fixed by an assumed volume for each oxide, which the added thickness mostly repeats.", "note": "This is one small glass. Its step scatters from glass to glass by 0.6 to 1.2 V, depending on the layer, so only the mean of many is a prediction. A state's shares are as the DFT code divides it among the atoms, and another division would give other shares.", "zero_of_the_shifts": "The blank only adds HfO₂ to HfO₂, which should shift nothing, yet its vacuum step lies 0.26 ± 0.05 V from that of the stack with no layer, for an unknown cause. So the zero of these shifts is unsure by about that much, and those from the blank were mostly more negative than the measured ones.", "r2SCAN": {"vacuum_step_hafnia_less_silica_eV": -1.022, "slab_gap_eV": 2.173, "highest_filled_state_shares": {"Si": 0.0, "O": 0.89, "Hf": 0.01, "Hg": 0.06, "La": 0.04}, "lowest_empty_state_shares": {"Si": 0.01, "O": 0.35, "Hf": 0.01, "Hg": 0.61, "La": 0.02}, "threshold_shift_V": -0.831, "largest_force_left_eV_per_angstrom": 0.244, "dopants": {"Hg": {"effective_coordination_number": 2.66, "oxygen_bond_angstrom": 2.278, "share_of_its_oxygens_on_Si": 0.45, "share_of_its_oxygens_on_Hf": 0.45}, "La": {"effective_coordination_number": 5.07, "oxygen_bond_angstrom": 2.4, "share_of_its_oxygens_on_Si": 0.28, "share_of_its_oxygens_on_Hf": 0.72}}, "Si_O_Si_bridges": 44, "oxygens_on_one_Si": 8, "O_O_bonds": 1}, "structure_from_the_learned_potentials": {"cell_angstrom": [10.5, 10.5, 29.0], "elements": "Si Si Si O O O O O Si O O O O O O O O O Si O Si O O O Si O O O O O Si O Si O O Si Si O Si Si Si O O O Si O O O Si O O Si O Si Si O O O O O O O O Si O O O Si Si O Si Si Hf O O Hf Hf O Hf O O O O O O Hf O Hf O Hf Hf O O Hf Hf O O O O Hf O O Hf O O O O Hf Hf Hf O Hf O O O O O Hf O O O O O Hf O Hf Hf O Hf O O O Hf O Hf O O O O O Hf O O O O O Hg O La Hg O O O Hg Hg O La O La O O La", "tags": "101000110010010110110100101010110101100011110110011011010001100101011000122122212221121222221212122211121121112211112121112121221111222221211121111111111111111111", "positions_angstrom": [[5.495, 3.951, 15.499], [5.356, 6.507, 5.675], [5.446, 1.794, 8.984], [4.18, 5.397, 5.514], [1.628, 4.806, 5.442], [1.114, 8.47, 7.609], [1.416, 5.725, 9.773], [4.322, 3.806, 12.358], [8.049, 5.33, 5.887], [6.78, 2.412, 8.34], [9.156, 2.173, 12.84], [6.089, 2.103, 5.823], [2.906, 4.525, 7.738], [6.542, 2.511, 11.69], [0.042, 10.028, 5.81], [9.545, 1.521, 10.161], [6.449, 4.726, 14.413], [6.75, 5.894, 5.081], [2.833, 5.622, 8.976], [5.186, 0.292, 12.371], [1.043, 8.726, 6.017], [5.511, 7.58, 9.641], [2.514, 9.02, 5.457], [9.442, 9.755, 8.143], [0.43, 1.817, 9.319], [4.476, 9.098, 7.361], [4.317, 4.977, 15.968], [7.927, 3.803, 6.395], [2.65, 9.851, 11.861], [8.487, 1.21, 6.592], [0.223, 4.693, 10.26], [1.598, 0.932, 10.028], [0.017, 8.71, 8.767], [10.321, 4.767, 11.791], [3.513, 2.834, 5.801], [3.655, 0.135, 12.902], [9.285, 1.061, 11.721], [0.571, 7.324, 5.356], [4.574, 1.642, 6.174], [4.758, 7.742, 8.195], [5.411, 3.638, 11.196], [0.049, 0.052, 12.059], [5.914, 0.578, 9.941], [4.751, 2.937, 9.889], [0.358, 5.767, 5.795], [0.821, 3.329, 9.598], [0.778, 8.99, 10.158], [5.62, 6.753, 7.257], [9.351, 6.058, 8.321], [2.473, 4.129, 14.052], [9.276, 4.941, 9.463], [4.083, 9.208, 5.78], [3.948, 5.462, 10.157], [3.562, 3.048, 13.601], [9.804, 0.37, 7.014], [9.584, 7.443, 9.109], [4.896, 7.964, 5.056], [0.142, 5.61, 7.416], [4.504, 1.344, 7.779], [7.854, 0.201, 11.731], [1.197, 0.825, 18.309], [0.369, 1.413, 7.719], [4.37, 0.25, 5.356], [5.18, 6.385, 10.745], [9.456, 5.36, 5.06], [4.7, 2.707, 14.721], [3.315, 7.041, 8.361], [1.314, 10.222, 11.056], [6.376, 0.861, 11.473], [8.207, 6.273, 7.207], [3.06, 4.377, 6.115], [7.349, 2.369, 6.803], [6.498, 7.806, 18.718], [9.956, 5.2, 23.888], [6.46, 8.007, 23.943], [8.044, 10.298, 19.845], [1.21, 9.158, 23.512], [9.958, 10.45, 23.889], [8.207, 3.908, 23.517], [3.209, 9.136, 19.663], [1.208, 7.688, 22.122], [1.206, 5.164, 21.93], [2.957, 5.201, 23.884], [2.112, 6.778, 15.278], [8.315, 8.813, 18.553], [2.958, 1.325, 22.414], [6.363, 3.259, 16.685], [8.21, 9.157, 23.517], [6.455, 2.758, 23.944], [6.457, 1.321, 22.419], [1.208, 3.908, 23.512], [8.206, 2.437, 22.13], [8.594, 3.465, 18.795], [2.959, 6.575, 22.414], [8.109, 5.149, 19.735], [4.716, 10.414, 21.931], [6.361, 9.117, 20.251], [2.959, 8.011, 23.939], [4.713, 5.165, 21.932], [4.708, 3.908, 23.514], [3.287, 3.934, 19.267], [4.879, 6.578, 18.389], [9.96, 1.988, 18.299], [8.209, 7.688, 22.128], [5.347, 9.431, 17.98], [10.329, 4.99, 14.596], [8.207, 5.161, 21.934], [4.873, 9.983, 15.942], [1.419, 10.084, 19.846], [2.774, 2.177, 18.251], [4.711, 7.689, 22.126], [9.956, 1.322, 22.417], [4.776, 1.588, 18.408], [7.835, 6.295, 18.136], [10.306, 8.954, 15.662], [6.514, 6.448, 20.348], [8.207, 10.412, 21.934], [6.622, 2.48, 18.468], [6.457, 5.198, 23.891], [0.832, 3.222, 19.153], [1.465, 5.828, 17.829], [3.189, 0.431, 16.739], [1.206, 10.414, 21.93], [1.635, 4.785, 15.788], [9.961, 8.01, 23.94], [4.755, 10.433, 19.743], [4.712, 9.158, 23.515], [1.206, 2.437, 22.123], [1.363, 5.046, 19.678], [2.91, 6.307, 20.307], [6.51, 1.179, 20.288], [2.101, 3.131, 16.707], [6.459, 6.572, 22.418], [4.709, 2.439, 22.125], [9.957, 6.573, 22.416], [6.458, 10.448, 23.893], [2.959, 10.451, 23.882], [4.655, 8.034, 15.956], [2.956, 2.761, 23.938], [3.723, 9.773, 14.233], [4.658, 5.242, 19.833], [2.953, 1.103, 20.261], [9.958, 2.76, 23.941], [9.912, 0.721, 20.171], [6.606, 10.43, 15.216], [6.265, 3.994, 19.708], [9.038, 8.187, 12.357], [0.838, 8.567, 18.729], [3.016, 7.695, 17.743], [8.354, 0.785, 15.589], [9.992, 5.951, 20.089], [10.099, 5.198, 16.041], [4.995, 7.081, 12.144], [0.476, 7.442, 14.025], [1.395, 10.195, 16.008], [8.051, 1.031, 18.243], [9.873, 7.375, 17.455], [9.96, 1.737, 16.337], [8.484, 4.259, 13.101], [2.988, 1.611, 13.095], [6.231, 5.058, 10.976], [4.338, 6.586, 14.256]]}, "structure_after_r2SCAN": {"cell_angstrom": [10.5, 10.5, 29.0], "elements": "Si Si Si O O O O O Si O O O O O O O O O Si O Si O O O Si O O O O O Si O Si O O Si Si O Si Si Si O O O Si O O O Si O O Si O Si Si O O O O O O O O Si O O O Si Si O Si Si Hf O O Hf Hf O Hf O O O O O O Hf O Hf O Hf Hf O O Hf Hf O O O O Hf O O Hf O O O O Hf Hf Hf O Hf O O O O O Hf O O O O O Hf O Hf Hf O Hf O O O Hf O Hf O O O O O Hf O O O O O Hg O La Hg O O O Hg Hg O La O La O O La", "tags": "101000110010010110110100101010110101100011110110011011010001100101011000122122212221121222221212122211121121112211112121112121221111222221211121111111111111111111", "positions_angstrom": [[5.615, 3.733, 15.659], [5.356, 6.507, 5.675], [5.461, 1.763, 8.989], [4.18, 5.397, 5.514], [1.628, 4.806, 5.442], [1.114, 8.47, 7.609], [1.386, 5.702, 9.76], [4.541, 3.742, 12.439], [8.049, 5.33, 5.887], [6.78, 2.412, 8.34], [9.257, 2.043, 12.879], [6.089, 2.103, 5.823], [2.906, 4.525, 7.738], [6.66, 2.423, 11.63], [0.042, 10.028, 5.81], [9.659, 1.459, 10.19], [6.563, 4.614, 14.641], [6.75, 5.894, 5.081], [2.828, 5.619, 8.978], [5.375, 0.126, 12.328], [1.043, 8.726, 6.017], [5.496, 7.541, 9.64], [2.514, 9.02, 5.457], [9.442, 9.755, 8.143], [0.511, 1.761, 9.323], [4.476, 9.098, 7.361], [4.338, 4.666, 16.11], [7.927, 3.803, 6.395], [2.795, 9.755, 11.823], [8.487, 1.21, 6.592], [0.224, 4.612, 10.224], [1.711, 0.882, 9.99], [0.017, 8.71, 8.767], [10.32, 4.65, 11.763], [3.513, 2.834, 5.801], [3.857, -0.037, 12.884], [9.397, 0.945, 11.736], [0.571, 7.324, 5.356], [4.574, 1.642, 6.174], [4.758, 7.742, 8.195], [5.544, 3.57, 11.194], [0.216, 0.019, 12.07], [5.97, 0.523, 9.887], [4.783, 2.885, 9.931], [0.358, 5.767, 5.795], [0.872, 3.29, 9.559], [0.832, 8.98, 10.133], [5.62, 6.753, 7.257], [9.351, 6.058, 8.321], [2.681, 3.893, 14.108], [9.286, 4.922, 9.443], [4.083, 9.208, 5.78], [3.902, 5.443, 10.176], [3.801, 2.865, 13.622], [9.804, 0.37, 7.014], [9.593, 7.433, 9.154], [4.896, 7.964, 5.056], [0.142, 5.61, 7.416], [4.504, 1.344, 7.779], [7.977, 0.124, 11.654], [1.532, 0.423, 18.386], [0.369, 1.413, 7.719], [4.37, 0.25, 5.356], [5.168, 6.331, 10.737], [9.456, 5.36, 5.06], [4.933, 2.515, 14.747], [3.315, 7.041, 8.361], [1.451, 10.191, 11.057], [6.512, 0.771, 11.408], [8.207, 6.273, 7.207], [3.06, 4.377, 6.115], [7.349, 2.369, 6.803], [6.867, 7.405, 18.794], [10.322, 4.772, 23.962], [6.826, 7.579, 24.017], [8.399, 9.915, 19.908], [1.576, 8.73, 23.586], [10.324, 10.022, 23.963], [8.573, 3.479, 23.591], [3.557, 8.748, 19.734], [1.574, 7.26, 22.196], [1.572, 4.735, 22.004], [3.323, 4.772, 23.957], [2.37, 6.511, 15.489], [8.667, 8.427, 18.623], [3.324, 0.896, 22.487], [6.469, 3.045, 16.851], [8.576, 8.729, 23.59], [6.821, 2.329, 24.018], [6.823, 0.893, 22.492], [1.573, 3.48, 23.585], [8.572, 2.008, 22.204], [8.935, 3.083, 18.813], [3.325, 6.146, 22.487], [8.471, 4.742, 19.807], [5.082, 9.985, 22.005], [6.711, 8.726, 20.305], [3.325, 7.582, 24.013], [5.079, 4.736, 22.006], [5.074, 3.48, 23.588], [3.661, 3.534, 19.308], [5.287, 6.136, 18.429], [10.312, 1.608, 18.369], [8.575, 7.259, 22.201], [5.651, 8.983, 18.014], [10.647, 4.77, 14.762], [8.573, 4.732, 22.007], [5.142, 9.646, 15.967], [1.768, 9.688, 19.923], [3.118, 1.772, 18.319], [5.076, 7.26, 22.199], [10.322, 0.894, 22.49], [5.138, 1.164, 18.462], [8.21, 5.896, 18.221], [10.545, 8.651, 15.808], [6.879, 6.047, 20.419], [8.573, 9.983, 22.008], [6.957, 2.098, 18.535], [6.823, 4.77, 23.964], [1.187, 2.81, 19.271], [1.822, 5.432, 17.95], [3.495, 0.055, 16.83], [1.572, 9.985, 22.003], [2.014, 4.444, 15.952], [10.327, 7.581, 24.013], [5.108, 10.02, 19.792], [5.078, 8.73, 23.588], [1.572, 2.009, 22.196], [1.732, 4.631, 19.777], [3.294, 5.894, 20.38], [6.865, 0.786, 20.349], [2.365, 2.711, 16.79], [6.825, 6.143, 22.491], [5.074, 2.01, 22.198], [10.323, 6.144, 22.489], [6.824, 10.02, 23.966], [3.325, 10.022, 23.956], [4.923, 7.715, 15.894], [3.322, 2.332, 24.011], [3.964, 9.626, 14.231], [5.026, 4.832, 19.901], [3.312, 0.702, 20.325], [10.324, 2.331, 24.015], [10.26, 0.338, 20.244], [6.89, 10.131, 15.332], [6.636, 3.578, 19.81], [10.123, 7.32, 11.875], [1.19, 8.165, 18.834], [3.408, 7.284, 17.827], [8.659, 0.432, 15.675], [10.354, 5.534, 20.172], [10.431, 4.741, 16.225], [4.993, 7.008, 12.148], [0.838, 7.287, 14.171], [1.675, 9.848, 16.119], [8.395, 0.646, 18.303], [10.244, 6.977, 17.55], [10.299, 1.337, 16.401], [8.764, 4.072, 13.479], [3.231, 1.462, 13.052], [6.239, 5.026, 10.895], [4.502, 6.27, 14.234]]}, "run_times": ["melt and quench of 2 cells with the learned potential PET-MAD, 64 runs (162 atoms): 2,483 to 5,645 s each on 4 vCPUs (AMD EPYC, Intel Xeon).", "r²SCAN relaxation, 117 runs (162 atoms): 129 to 1,489 s each on 16 vCPUs (AMD EPYC, Intel Xeon).", "HSE06 single point, 3 runs (162 atoms): 426 to 849 s each on 16 vCPUs (AMD EPYC, Intel Xeon)."]}